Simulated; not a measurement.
{"material": "HfGe₂ on InGaP₂(001)", "family": "semiconductors under one contact", "design": {"semiconductor": "InGaP2", "face": "(001)", "contact": "HfGe2"}, "name": "HfGe₂ on InGaP₂(001)", "semiconductor": "InGaP2", "semiconductor_face": "(001)", "contact": "HfGe2", "contact_structure": "C49", "contact_space_group": "Cmcm", "spin": "none, so any magnetic order is left out", "terminating_element": null, "segregated_element": null, "method": "Periodic cells of alternating semiconductor and contact, each with two interfaces and its own orientation of the contact, which takes the strain. The learned potential PET-MAD chose each cell's endings and arrangement. Our DFT code then relaxed all but the semiconductor's middle in r²SCAN (PAW, 480 eV). A barrier joins r²SCAN's Fermi level to the bulk's HSE06 band edges through the electrostatic potential in that middle, with spin–orbit coupling in the valence edge. It and the interface energy are means of the cell's two interfaces. The interface energy is against the bulk semiconductor and the strained contact, whose strain energy is the learned potential's, at the chemical potentials given, which are in the middle of any range that is left free, and against the pure element for any added atoms. That with no reservoir has each cell at the potentials that favour it least, of those that the two crystals allow with the difference between the two mixed elements held as given. A relaxation has settled once its forces are under 0.12 eV/Å and the next step promises under 0.03 eV, or once they are under 0.35 eV/Å and two steps have gained under 0.03 eV.", "check_against_measurements": {"summary": "The calculated electron barriers were compared with 84 published values, for cleanly laid metals and a few silicides on 16 semiconductors, and their difference between two semiconductors under one contact was 0.42 eV off (root mean square), or 0.38 eV without two partly finished cases. Diamond, SiC, GaN and ZnO were then set aside, as their barriers had been 0.6 to 1.2 eV off in separate checks of changing the contact, and on the other eleven it was 0.30 eV off, against 0.58 eV for predicting none, with barriers that were 0.16 eV too low on average, and nearly 0.4 eV on ZnS, ZnTe and CdTe. The difference between two contacts on one III–V crystal was worse than predicting none, and so was that between two nitrides or other such compounds on Si or Ge. On Ge, counting a later comparison, six of the seven contacts that were calculated under 0.35 eV measure 0.49 to 0.60. The ordered alloys, InAs, GaSb, AlSb, AlP, BP, BAs, BeTe, CdSe, the polar faces of CdS, compound contacts on any of these but Si and Ge, hole barriers, interface energies and the effect of changing the face are unchecked.", "properties": {"electron barrier": {"bar": "missed, with an error in a change of 0.42 eV, against a bar of 0.40 and 1.50 for predicting no change, once two partly finished cases are counted", "least_change_taken_as_resolved": "0.45 eV"}}, "failed": {"a barrier's change between two contacts on one III–V crystal": "an error in a change of 0.22 eV, against a bar of 0.40 and 0.17 for predicting no change", "a barrier's change between two nitrides or other such compounds on Si or Ge": "an error in a change of 0.36 eV, against a bar of 0.40 and 0.26 for predicting no change"}}, "notes": ["every interface is clean and at 0 K; the search lets the outer 3 to 4 Å of each crystal mix, which for a reactive metal can take up most or all of the contact, as that may be only 11 Å thick", "the search is short and can miss the lowest arrangement, and the barriers have no image lowering or band bending", "the k-mesh is shifted to leave out the zone's centre, so states at a band's very edge aren't sampled; a negative barrier means that the Fermi level lies in the band, and its size is rough", "VASP supplied the band edges' small steps from the k-mesh to the true extrema, and the spin–orbit shift", "the two mixed elements' chemical potentials differ as the energies of formation of InP and GaP do, or as nearly as the contact allows", "InGaP₂ is an ordered crystal, which stands for the alloy with equal parts"], "caution": "Some of these results are doubtful; see the notes after them.", "electron_barrier_eV": 0.95, "hole_barrier_eV": 0.78, "hse06_band_gap_eV": 1.73, "interface_energy_J_per_m2": -0.07, "interface_energy_with_no_reservoir_J_per_m2": 0.59, "values_are": "means over the cells", "cells_without_a_result": 0, "barrier_standard_error_eV": 0.23, "barrier_standard_error_is": "from these cells' scatter", "chemical_potentials_against_the_elements_eV": {"In": -0.35, "Ga": -0.64, "P": -0.35, "Hf": -0.72, "Ge": -0.36}, "cells": [{"contact_face": "(010)", "contact_strains_percent": [-4.5, -5.5], "area_angstrom2": 64.1, "formula": "Ga16Ge31Hf21In16P37", "electron_barrier_eV": 0.72, "hole_barrier_eV": 1.01, "interface_energy_J_per_m2": -0.39, "rough_electron_barriers_at_the_semiconductors_upper_and_lower_faces_from_the_field_in_its_middle_eV": [0.31, 1.14], "k_mesh": [4, 4, 1], "largest_force_eV_per_angstrom": 0.031, "relaxation_settled": true, "thickest_mixed_layer_angstrom": 2.1, "contact_atoms": 52, "contact_atoms_over_3.6_angstrom_from_the_semiconductors": 25, "structure_from_the_learned_potential": {"lattice_angstrom": [[8.004, 0.0, 0.0], [0.0, 8.004, 0.0], [3.537, -0.091, 38.273]], "species": ["Ge", "Ge", "Ge", "Ge", "Ge", "Ge", "Ge", "Ge", "Ge", "Ge", "Hf", "Hf", "Hf", "Hf", "Hf", "P", "P", "Ge", "P", "P", "In", "In", "In", "In", "P", "P", "P", "P", "Ga", "Ga", "Ga", "Ga", "P", "P", "P", "P", "In", "In", "In", "In", "P", "P", "P", "P", "Ga", "Ga", "Ga", "Ga", "P", "P", "P", "P", "In", "In", "In", "In", "P", "P", "P", "P", "Ga", "Ga", "Ga", "Ga", "P", "P", "P", "P", "In", "In", "In", "In", "P", "P", "P", "P", "Hf", "Ga", "Ga", "Ga", "Ga", "P", "P", "P", "P", "P", "Hf", "Hf", "Hf", "Hf", "Hf", "Ge", "Ge", "Ge", "Ge", "Ge", "Ge", "Ge", "Ge", "Ge", "Ge", "Hf", "Hf", "Hf", "Hf", "Hf", "Ge", "Ge", "Ge", "Ge", "Ge", "Ge", "Ge", "Ge", "Ge", "Ge", "Hf", "Hf", "Hf", "Hf", "Hf"], "cartesian_positions_angstrom": [[2.47, 4.082, -15.169], [4.881, 3.289, -15.158], [1.676, 1.68, -15.159], [3.27, 6.491, -15.148], [7.28, 2.483, -15.149], [4.073, 0.88, -15.148], [6.469, 0.08, -15.129], [0.869, 7.284, -15.121], [0.066, 4.875, -15.11], [5.673, 5.683, -15.103], [3.286, 2.502, -12.961], [0.086, 0.926, -12.941], [1.698, 5.657, -12.912], [4.817, 7.272, -12.903], [6.449, 4.03, -12.846], [4.035, 4.865, -12.116], [5.672, 1.629, -12.073], [7.273, 6.521, -12.051], [0.952, 3.276, -11.977], [2.442, 0.108, -11.87], [2.003, 5.981, -9.989], [1.93, 1.91, -9.915], [6.032, 5.504, -9.86], [6.002, 2.591, -9.76], [4.009, 6.034, -8.384], [3.949, 2.066, -8.357], [7.981, 1.95, -8.302], [0.037, 5.98, -8.309], [-0.011, -0.044, -7.002], [0.047, 3.992, -7.005], [4.012, 8.029, -7.069], [3.964, 4.056, -7.023], [5.987, 0.001, -5.718], [6.004, 3.998, -5.737], [2.016, 8.003, -5.726], [2.01, 4.005, -5.685], [6.003, 6.003, -4.164], [6.003, 2.001, -4.164], [2.001, 6.003, -4.164], [2.001, 2.001, -4.164], [8.004, 6.003, -2.616], [0.0, 2.001, -2.616], [4.002, 6.003, -2.616], [4.002, 2.001, -2.616], [0.0, 0.0, -1.308], [0.0, 4.002, -1.308], [4.002, 8.004, -1.308], [4.002, 4.002, -1.308], [6.003, 0.0, 0.0], [6.003, 4.002, 0.0], [2.001, 8.004, 0.0], [2.001, 4.002, 0.0], [6.003, 6.003, 1.549], [6.003, 2.001, 1.549], [2.001, 6.003, 1.549], [2.001, 2.001, 1.549], [8.004, 6.003, 3.098], [0.0, 2.001, 3.098], [4.002, 6.003, 3.098], [4.002, 2.001, 3.098], [0.0, 0.0, 4.406], [0.0, 4.002, 4.406], [4.002, 8.004, 4.406], [4.002, 4.002, 4.406], [6.005, -0.006, 5.793], [6.004, 3.994, 5.766], [2.001, 8.0, 5.682], [2.002, 3.996, 5.652], [1.87, 5.989, 7.164], [2.133, 2.006, 7.166], [5.968, 5.978, 7.366], [6.038, 2.012, 7.371], [3.772, 5.894, 8.833], [0.231, 2.073, 8.842], [8.03, 5.996, 8.988], [3.979, 1.971, 8.988], [2.001, 3.982, 10.085], [3.315, 7.882, 10.111], [0.695, 0.078, 10.116], [7.249, 3.93, 10.179], [4.748, 4.035, 10.191], [2.726, 2.424, 12.078], [1.29, 5.542, 12.077], [7.601, 0.745, 12.125], [4.419, 7.224, 12.126], [6.011, 3.98, 12.367], [2.009, 7.985, 12.991], [3.609, 4.778, 13.037], [0.408, 3.188, 13.04], [6.83, 6.397, 13.06], [5.191, 1.57, 13.061], [3.601, 0.784, 15.252], [0.416, 7.184, 15.252], [2.808, 6.388, 15.253], [1.211, 1.582, 15.254], [6.012, 7.987, 15.256], [2.008, 3.984, 15.26], [7.619, 4.787, 15.263], [5.21, 5.591, 15.26], [4.403, 3.182, 15.265], [6.812, 2.377, 15.263], [6.01, 3.982, 17.449], [1.21, 5.585, 17.458], [7.613, 0.776, 17.457], [4.409, 7.186, 17.455], [2.805, 2.379, 17.46], [6.811, 6.382, 18.332], [2.009, 7.982, 18.336], [0.406, 3.183, 18.327], [5.209, 1.581, 18.328], [3.61, 4.784, 18.328], [5.201, 5.593, 20.067], [0.407, 7.189, 20.07], [6.807, 2.39, 20.06], [3.606, 0.783, 20.067], [2.003, 3.997, 20.063], [6.008, 7.992, 20.926], [1.205, 1.591, 20.926], [7.605, 4.791, 20.931], [4.401, 3.19, 20.923], [2.803, 6.39, 20.962]]}, "structure_relaxed_in_r2scan": {"lattice_angstrom": [[8.004, 0.0, 0.0], [0.0, 8.004, 0.0], [3.523, -0.099, 38.25]], "species": ["Ge", "Ge", "Ge", "Ge", "Ge", "Ge", "Ge", "Ge", "Ge", "Ge", "Hf", "Hf", "Hf", "Hf", "Hf", "P", "P", "Ge", "P", "P", "In", "In", "In", "In", "P", "P", "P", "P", "Ga", "Ga", "Ga", "Ga", "P", "P", "P", "P", "In", "In", "In", "In", "P", "P", "P", "P", "Ga", "Ga", "Ga", "Ga", "P", "P", "P", "P", "In", "In", "In", "In", "P", "P", "P", "P", "Ga", "Ga", "Ga", "Ga", "P", "P", "P", "P", "In", "In", "In", "In", "P", "P", "P", "P", "Hf", "Ga", "Ga", "Ga", "Ga", "P", "P", "P", "P", "P", "Hf", "Hf", "Hf", "Hf", "Hf", "Ge", "Ge", "Ge", "Ge", "Ge", "Ge", "Ge", "Ge", "Ge", "Ge", "Hf", "Hf", "Hf", "Hf", "Hf", "Ge", "Ge", "Ge", "Ge", "Ge", "Ge", "Ge", "Ge", "Ge", "Ge", "Hf", "Hf", "Hf", "Hf", "Hf"], "cartesian_positions_angstrom": [[2.484, 4.083, -15.165], [4.893, 3.29, -15.152], [1.695, 1.68, -15.163], [3.283, 6.498, -15.136], [7.291, 2.485, -15.148], [4.088, 0.883, -15.156], [6.482, 0.081, -15.127], [0.884, 7.287, -15.127], [0.078, 4.882, -15.094], [5.689, 5.688, -15.108], [3.305, 2.503, -12.989], [0.107, 0.923, -12.964], [1.722, 5.652, -12.92], [4.848, 7.298, -12.917], [6.462, 4.037, -12.853], [4.043, 4.883, -12.103], [5.69, 1.648, -12.092], [7.301, 6.526, -12.014], [0.973, 3.251, -11.995], [2.448, 0.112, -11.867], [2.027, 6.019, -9.983], [1.901, 1.904, -9.929], [6.031, 5.494, -9.892], [5.989, 2.575, -9.771], [4.028, 6.038, -8.381], [3.931, 2.072, -8.367], [7.967, 1.941, -8.301], [0.041, 5.965, -8.322], [-0.022, -0.056, -7.011], [0.043, 3.98, -7.011], [3.999, 8.034, -7.074], [3.956, 4.056, -7.031], [5.978, 0.002, -5.715], [5.997, 4.0, -5.735], [2.005, 8.004, -5.72], [2.006, 4.004, -5.675], [6.003, 6.003, -4.164], [6.003, 2.001, -4.164], [2.001, 6.003, -4.164], [2.001, 2.001, -4.164], [8.004, 6.003, -2.616], [0.0, 2.001, -2.616], [4.002, 6.003, -2.616], [4.002, 2.001, -2.616], [0.0, 0.0, -1.308], [0.0, 4.002, -1.308], [4.002, 8.004, -1.308], [4.002, 4.002, -1.308], [6.003, 0.0, 0.0], [6.003, 4.002, 0.0], [2.001, 8.004, 0.0], [2.001, 4.002, 0.0], [6.003, 6.003, 1.549], [6.003, 2.001, 1.549], [2.001, 6.003, 1.549], [2.001, 2.001, 1.549], [8.004, 6.003, 3.098], [0.0, 2.001, 3.098], [4.002, 6.003, 3.098], [4.002, 2.001, 3.098], [0.0, 0.0, 4.406], [0.0, 4.002, 4.406], [4.002, 8.004, 4.406], [4.002, 4.002, 4.406], [6.003, -0.004, 5.76], [6.004, 3.999, 5.768], [2.001, 8.001, 5.716], [2.001, 3.999, 5.664], [1.872, 5.966, 7.208], [2.132, 2.03, 7.208], [5.998, 6.005, 7.345], [6.009, 1.991, 7.344], [3.848, 5.947, 8.801], [0.156, 2.037, 8.801], [8.011, 5.963, 9.006], [3.998, 2.023, 9.006], [2.006, 3.991, 10.173], [3.328, 7.917, 10.123], [0.679, 0.066, 10.123], [7.344, 3.843, 10.268], [4.669, 4.142, 10.271], [2.736, 2.407, 12.108], [1.276, 5.573, 12.108], [7.611, 0.739, 12.143], [4.404, 7.24, 12.142], [6.009, 3.99, 12.305], [2.006, 7.991, 13.052], [3.599, 4.786, 13.04], [0.413, 3.192, 13.04], [6.839, 6.422, 13.075], [5.177, 1.556, 13.074], [3.595, 0.789, 15.265], [0.416, 7.188, 15.266], [2.813, 6.392, 15.26], [1.199, 1.585, 15.26], [6.008, 7.99, 15.26], [2.006, 3.988, 15.256], [7.611, 4.788, 15.26], [5.208, 5.592, 15.255], [4.404, 3.189, 15.26], [6.808, 2.385, 15.255], [6.008, 3.986, 17.448], [1.211, 5.588, 17.452], [7.608, 0.787, 17.458], [4.408, 7.19, 17.459], [2.802, 2.389, 17.452], [6.812, 6.386, 18.324], [2.007, 7.99, 18.323], [0.402, 3.189, 18.324], [5.204, 1.588, 18.324], [3.61, 4.788, 18.321], [5.206, 5.588, 20.058], [0.411, 7.189, 20.059], [6.806, 2.39, 20.057], [3.609, 0.781, 20.061], [2.006, 3.994, 20.058], [6.013, 7.986, 20.902], [1.208, 1.592, 20.9], [7.611, 4.79, 20.915], [4.401, 3.19, 20.91], [2.806, 6.386, 20.932]]}}, {"contact_face": "(010)", "contact_strains_percent": [6.8, 5.6], "area_angstrom2": 64.1, "formula": "Ga16Ge39Hf24In16P37", "electron_barrier_eV": 1.18, "hole_barrier_eV": 0.55, "interface_energy_J_per_m2": 0.24, "rough_electron_barriers_at_the_semiconductors_upper_and_lower_faces_from_the_field_in_its_middle_eV": [1.28, 1.08], "k_mesh": [4, 4, 1], "largest_force_eV_per_angstrom": 0.113, "relaxation_settled": true, "thickest_mixed_layer_angstrom": 0.3, "contact_atoms": 63, "contact_atoms_over_3.6_angstrom_from_the_semiconductors": 44, "structure_from_the_learned_potential": {"lattice_angstrom": [[8.004, 0.0, 0.0], [0.0, 8.004, 0.0], [0.068, -2.018, 43.604]], "species": ["Hf", "Hf", "Hf", "Hf", "Ge", "Ge", "Ge", "Ge", "Ge", "Ge", "Ge", "Ge", "Hf", "Hf", "Hf", "Hf", "P", "P", "P", "P", "In", "In", "In", "In", "P", "P", "P", "P", "Ga", "Ga", "Ga", "Ga", "P", "P", "P", "P", "In", "In", "In", "In", "P", "P", "P", "P", "Ga", "Ga", "Ga", "Ga", "P", "P", "P", "P", "In", "In", "In", "In", "P", "P", "P", "P", "Ga", "Ga", "Ga", "Ga", "P", "P", "P", "P", "In", "In", "In", "In", "P", "P", "P", "P", "Ga", "Ga", "Ga", "Ga", "P", "P", "P", "P", "Hf", "Hf", "Hf", "Hf", "Ge", "Ge", "Ge", "P", "Ge", "Ge", "Ge", "Ge", "Hf", "Hf", "Hf", "Hf", "Ge", "Ge", "Ge", "Ge", "Ge", "Ge", "Ge", "Ge", "Hf", "Hf", "Hf", "Hf", "Ge", "Ge", "Ge", "Ge", "Ge", "Ge", "Ge", "Ge", "Hf", "Hf", "Hf", "Hf", "Ge", "Ge", "Ge", "Ge", "Ge", "Ge", "Ge", "Ge"], "cartesian_positions_angstrom": [[1.956, 4.008, -16.128], [1.956, 8.009, -16.128], [5.958, 4.007, -16.128], [5.958, 8.01, -16.128], [7.965, 6.01, -15.527], [3.964, 6.01, -15.526], [3.963, 2.008, -15.527], [7.966, 2.008, -15.526], [1.99, 6.008, -13.756], [5.992, 2.006, -13.756], [5.993, 6.008, -13.754], [1.991, 2.006, -13.754], [8.006, 4.006, -13.273], [4.004, 4.006, -13.273], [8.005, 8.008, -13.273], [4.003, 8.008, -13.273], [2.004, 4.006, -11.486], [6.005, 8.009, -11.486], [6.006, 4.006, -11.486], [2.003, 8.009, -11.486], [6.002, 2.005, -9.894], [2.0, 6.007, -9.894], [2.0, 2.005, -9.894], [6.002, 6.007, -9.894], [4.001, 2.006, -8.327], [4.001, 6.008, -8.327], [-0.002, 2.006, -8.327], [-0.001, 6.008, -8.327], [0.002, 0.005, -7.026], [0.002, 4.007, -7.026], [4.004, 8.009, -7.026], [4.004, 4.007, -7.026], [6.005, -0.0, -5.712], [6.005, 4.002, -5.712], [2.003, 8.004, -5.711], [2.003, 4.002, -5.711], [6.003, 6.003, -4.164], [6.003, 2.001, -4.164], [2.001, 6.003, -4.164], [2.001, 2.001, -4.164], [8.004, 6.003, -2.616], [0.0, 2.001, -2.616], [4.002, 6.003, -2.616], [4.002, 2.001, -2.616], [0.0, 0.0, -1.308], [0.0, 4.002, -1.308], [4.002, 8.004, -1.308], [4.002, 4.002, -1.308], [6.003, 0.0, 0.0], [6.003, 4.002, 0.0], [2.001, 8.004, 0.0], [2.001, 4.002, 0.0], [6.003, 6.003, 1.549], [6.003, 2.001, 1.549], [2.001, 6.003, 1.549], [2.001, 2.001, 1.549], [8.004, 6.003, 3.098], [0.0, 2.001, 3.098], [4.002, 6.003, 3.098], [4.002, 2.001, 3.098], [0.0, 0.0, 4.406], [0.0, 4.002, 4.406], [4.002, 8.004, 4.406], [4.002, 4.002, 4.406], [6.003, -0.006, 5.705], [6.004, 3.997, 5.705], [2.002, 7.998, 5.706], [2.001, 3.997, 5.706], [1.999, 1.996, 7.269], [1.999, 5.998, 7.269], [6.002, 1.996, 7.267], [6.002, 5.999, 7.267], [4.002, 1.988, 8.816], [-0.002, 1.984, 8.817], [4.001, 5.995, 8.816], [-0.003, 5.999, 8.818], [8.001, 3.991, 10.116], [4.002, 3.991, 10.126], [4.005, 7.993, 10.13], [-0.001, 7.993, 10.141], [1.999, 3.989, 11.45], [6.0, 3.989, 11.458], [2.007, 7.992, 11.484], [6.002, 7.991, 11.489], [2.082, 5.939, 13.273], [2.081, 2.042, 13.275], [5.916, 5.937, 13.283], [5.918, 2.043, 13.284], [4.003, 7.995, 13.636], [0.0, 3.992, 13.668], [0.001, 7.991, 13.772], [3.992, 3.992, 13.96], [2.05, 7.99, 15.443], [5.97, 7.99, 15.446], [1.93, 3.988, 15.514], [6.111, 3.986, 15.522], [0.012, 6.043, 16.134], [0.012, 1.927, 16.134], [4.015, 2.05, 16.139], [4.012, 5.925, 16.14], [6.013, 1.982, 18.228], [6.012, 5.998, 18.228], [2.014, 1.982, 18.228], [2.014, 5.998, 18.229], [4.019, 3.992, 18.262], [4.016, 7.993, 18.242], [0.014, 3.99, 18.233], [0.016, 7.993, 18.258], [6.027, 3.988, 20.36], [6.005, 7.99, 20.362], [2.006, 3.988, 20.361], [2.025, 7.99, 20.362], [4.019, 1.992, 20.965], [4.019, 5.985, 20.965], [0.017, 1.984, 20.964], [0.017, 5.992, 20.964], [6.023, 1.989, 22.644], [6.023, 5.99, 22.644], [2.021, 1.989, 22.644], [2.021, 5.99, 22.644], [4.02, 7.992, 23.254], [4.02, 3.99, 23.253], [0.018, 7.992, 23.253], [0.018, 3.989, 23.254], [6.021, 7.994, 25.356], [6.021, 3.992, 25.356], [2.019, 7.994, 25.356], [2.019, 3.992, 25.356], [4.025, 1.992, 25.382], [4.025, 5.993, 25.382], [0.023, 1.991, 25.382], [0.023, 5.994, 25.382]]}, "structure_relaxed_in_r2scan": {"lattice_angstrom": [[8.004, 0.0, 0.0], [0.0, 8.004, 0.0], [0.043, -2.017, 43.618]], "species": ["Hf", "Hf", "Hf", "Hf", "Ge", "Ge", "Ge", "Ge", "Ge", "Ge", "Ge", "Ge", "Hf", "Hf", "Hf", "Hf", "P", "P", "P", "P", "In", "In", "In", "In", "P", "P", "P", "P", "Ga", "Ga", "Ga", "Ga", "P", "P", "P", "P", "In", "In", "In", "In", "P", "P", "P", "P", "Ga", "Ga", "Ga", "Ga", "P", "P", "P", "P", "In", "In", "In", "In", "P", "P", "P", "P", "Ga", "Ga", "Ga", "Ga", "P", "P", "P", "P", "In", "In", "In", "In", "P", "P", "P", "P", "Ga", "Ga", "Ga", "Ga", "P", "P", "P", "P", "Hf", "Hf", "Hf", "Hf", "Ge", "Ge", "Ge", "P", "Ge", "Ge", "Ge", "Ge", "Hf", "Hf", "Hf", "Hf", "Ge", "Ge", "Ge", "Ge", "Ge", "Ge", "Ge", "Ge", "Hf", "Hf", "Hf", "Hf", "Ge", "Ge", "Ge", "Ge", "Ge", "Ge", "Ge", "Ge", "Hf", "Hf", "Hf", "Hf", "Ge", "Ge", "Ge", "Ge", "Ge", "Ge", "Ge", "Ge"], "cartesian_positions_angstrom": [[1.972, 4.008, -16.066], [1.972, 8.009, -16.066], [5.978, 4.008, -16.067], [5.978, 8.008, -16.067], [7.98, 6.009, -15.607], [3.977, 6.008, -15.612], [3.978, 2.007, -15.612], [7.978, 2.006, -15.608], [1.992, 6.009, -13.744], [5.987, 2.007, -13.745], [5.986, 6.009, -13.745], [1.99, 2.007, -13.746], [7.993, 4.006, -13.24], [3.991, 4.01, -13.238], [7.993, 8.011, -13.24], [3.99, 8.007, -13.238], [1.988, 4.006, -11.484], [5.992, 8.008, -11.484], [5.993, 4.006, -11.484], [1.988, 8.008, -11.484], [5.998, 2.005, -9.902], [1.995, 6.007, -9.902], [1.995, 2.005, -9.902], [5.998, 6.007, -9.902], [3.997, 2.003, -8.345], [3.997, 6.005, -8.345], [-0.005, 2.003, -8.345], [-0.005, 6.005, -8.344], [-0.003, 0.002, -7.032], [-0.003, 4.004, -7.032], [3.999, 8.006, -7.032], [3.999, 4.004, -7.032], [6.0, 0.0, -5.72], [6.0, 4.002, -5.72], [1.998, 8.004, -5.72], [1.998, 4.002, -5.72], [6.003, 6.003, -4.164], [6.003, 2.001, -4.164], [2.001, 6.003, -4.164], [2.001, 2.001, -4.164], [8.004, 6.003, -2.616], [0.0, 2.001, -2.616], [4.002, 6.003, -2.616], [4.002, 2.001, -2.616], [0.0, 0.0, -1.308], [0.0, 4.002, -1.308], [4.002, 8.004, -1.308], [4.002, 4.002, -1.308], [6.003, 0.0, 0.0], [6.003, 4.002, 0.0], [2.001, 8.004, 0.0], [2.001, 4.002, 0.0], [6.003, 6.003, 1.549], [6.003, 2.001, 1.549], [2.001, 6.003, 1.549], [2.001, 2.001, 1.549], [8.004, 6.003, 3.098], [0.0, 2.001, 3.098], [4.002, 6.003, 3.098], [4.002, 2.001, 3.098], [0.0, 0.0, 4.406], [0.0, 4.002, 4.406], [4.002, 8.004, 4.406], [4.002, 4.002, 4.406], [6.002, 0.001, 5.708], [6.002, 4.002, 5.717], [2.002, 8.005, 5.709], [2.003, 4.002, 5.718], [2.001, 1.995, 7.267], [2.001, 6.009, 7.266], [6.004, 1.995, 7.266], [6.004, 6.009, 7.265], [4.004, 1.99, 8.818], [0.0, 1.984, 8.81], [4.004, 6.01, 8.817], [0.0, 6.015, 8.81], [8.001, 3.999, 10.091], [4.0, 4.0, 10.116], [4.006, 8.002, 10.152], [0.002, 8.001, 10.148], [1.977, 3.997, 11.421], [6.025, 3.997, 11.424], [1.994, 7.999, 11.517], [6.022, 7.998, 11.522], [2.199, 5.9, 13.278], [2.202, 2.092, 13.277], [5.78, 5.905, 13.274], [5.779, 2.088, 13.272], [3.989, 7.999, 13.644], [-0.004, 3.993, 13.899], [0.002, 7.996, 13.804], [3.995, 4.001, 13.611], [2.049, 7.992, 15.5], [5.978, 7.991, 15.488], [2.054, 3.989, 15.606], [5.973, 3.991, 15.599], [0.015, 6.005, 16.15], [0.012, 1.974, 16.149], [4.02, 2.009, 16.22], [4.018, 5.968, 16.219], [6.027, 1.981, 18.265], [6.025, 6.0, 18.264], [2.007, 1.982, 18.262], [2.008, 5.999, 18.262], [4.012, 3.989, 18.31], [4.016, 7.992, 18.274], [0.017, 3.99, 18.244], [0.01, 7.992, 18.256], [6.034, 3.991, 20.395], [6.007, 7.993, 20.39], [1.999, 3.99, 20.391], [2.027, 7.993, 20.387], [4.018, 1.997, 20.943], [4.018, 5.984, 20.944], [0.016, 1.983, 20.913], [0.016, 5.998, 20.913], [6.027, 1.991, 22.73], [6.028, 5.992, 22.731], [2.017, 1.99, 22.73], [2.016, 5.993, 22.73], [4.022, 7.993, 23.297], [4.022, 3.992, 23.295], [0.019, 7.994, 23.276], [0.022, 3.991, 23.282], [6.027, 7.993, 25.401], [6.025, 3.991, 25.4], [2.02, 7.993, 25.401], [2.025, 3.991, 25.4], [4.02, 1.994, 25.402], [4.02, 5.989, 25.402], [0.018, 1.988, 25.397], [0.018, 5.994, 25.397]]}}], "notes_on_the_results": {"notes": ["in cells 1 and 2 the two interfaces together are rich in the semiconductor's anions, as the search could choose among a face's endings and add atoms; a real contact with fewer to draw on could have another barrier", "in 1 of its 2 cells the two crystals have mixed, so the interface isn't abrupt: the barrier there is that of the mixed layer found, and not of the contact's own crystal and face, and the interface energy includes the heat of that reaction, as far as this thin cell and short search let it go", "the search could add or remove atoms at the chemical potentials given, as if from a reservoir, and the interface energy includes what that gained; had the two crystals been their only source, with pure elements left over or the alloy's proportions shifted, the same cells would give 0.59 J/m², or less if those elements reacted in turn", "along (001) this ordered alloy is a stack of pure planes, and the search tried only three of each face's four endings, so which parent compound's layer meets the contact, and a surplus of up to a plane, may come from that limit or from only a slight preference"]}, "run_times": ["structure search with the learned potential PET-MAD, 4 runs (108 to 139 atoms): 695 to 844 s each on 16 vCPUs (AMD EPYC).", "r²SCAN relaxation in our DFT code, 2 runs (121 to 132 atoms): 169 to 203 s each on 16 vCPUs (AMD EPYC).", "r²SCAN single point in our DFT code (121 atoms): 1,184 s on 16 vCPUs (AMD EPYC).", "r²SCAN single point in our DFT code (132 atoms): 328 s on 16 vCPUs (AMD EPYC)."]}